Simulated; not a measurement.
{"formula": "SrPbGeO4", "space_group": "P2_12_12_1", "property": "Bader charges", "method": {"name": "r²SCAN, with Bader's analysis of the density", "program": "our DFT code", "known_error": "In our tests on over 100 crystals, our DFT code's and VASP's mean charges of an element differed by 0.01 e in the median, and by about 0.3 e at most, in perchlorates, where our DFT code's match a calculation with all the electrons."}, "notes": ["A Bader charge is not an oxidation state: in a salt it's usually smaller, and in an alloy it also counts how the atoms share the space.", "Our own script averages the atoms' charges, and gives any maximum of the density on a bond between two like atoms of a non-metal or metalloid to those atoms.", "The values leave out spin–orbit coupling.", "The remaining notes are on the crystal's structure and ground state.", "The gap in r²SCAN is typically 20 to 30% too narrow, by our tests.", "With spin–orbit coupling a gap in r²SCAN is usually too narrow, so it needn't be nearer the real one than the gap without."], "structure": {"cell": {"a": 6.008, "b": 7.323, "c": 9.966}, "sites": [["Sr", "4a", 0.0209, 0.2484, 0.2075], ["Pb", "4a", 0.0681, 0.4371, 0.592], ["Ge", "4a", 0.0247, 0.9634, 0.587], ["O", "4a", 0.0458, 0.5607, 0.0693], ["O", "4a", 0.1075, 0.7374, 0.5499], ["O", "4a", 0.2114, 0.4898, 0.8082], ["O", "4a", 0.2493, 0.9455, 0.1738]], "relaxed_in": "r²SCAN", "starting_structure": "a calculated one from the Materials Project"}, "values": {"mean_charges_e": {"Sr": 1.65, "Pb": 1.34, "Ge": 2.4, "O": -1.35}, "mean_basin_volumes_Å3": {"Sr": 16.5, "Pb": 24.0, "Ge": 7.8, "O": 15.3}}, "ground_state": {"method": "r²SCAN", "program": "our DFT code", "energy_above_hull_meV_per_atom": 0, "magnetic_order": "none"}, "run_times": {"this_property": ["Our DFT code, r²SCAN single point with Bader charges (28 atoms, 90 k-points): 27 s on 16 vCPUs (AMD EPYC)."]}}